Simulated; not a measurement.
{"formula": "C8H10KNO6S", "space_group": "P-1", "property": "Bader charges", "method": {"name": "r²SCAN+rVV10, with Bader's analysis of the density", "program": "our DFT code", "known_error": "In our tests on over 100 crystals, our DFT code's and VASP's mean charges of an element differed by 0.01 e in the median, and by about 0.3 e at most, in perchlorates, where our DFT code's match a calculation with all the electrons."}, "notes": ["Sites are numbered by element in the order of the structure's list, and are given only where an element's atoms differ by 0.05 e or more.", "A Bader charge is not an oxidation state: in a salt it's usually smaller, and in an alloy it also counts how the atoms share the space.", "Our own script averages the atoms' charges, and gives any maximum of the density on a bond between two like atoms of a non-metal or metalloid to those atoms.", "The remaining notes are on the crystal's structure and ground state.", "The gap in r²SCAN+rVV10 is typically 20 to 30% too narrow, by our tests."], "structure": {"cell": {"a": 6.724, "b": 6.882, "c": 12.021, "alpha": 88.08, "beta": 81.43, "gamma": 78.88}, "sites": [["K", "2i", 0.2042, 0.2073, 0.0529], ["C", "2i", 0.1007, 0.6392, 0.3375], ["C", "2i", 0.1075, 0.7026, 0.4448], ["C", "2i", 0.2792, 0.6059, 0.2605], ["C", "2i", 0.2925, 0.7319, 0.4755], ["C", "2i", 0.3809, 0.8878, 0.7589], ["C", "2i", 0.4399, 0.8317, 0.6372], ["C", "2i", 0.4639, 0.633, 0.2895], ["C", "2i", 0.4715, 0.6954, 0.3972], ["O", "2i", 0.0429, 0.8433, 0.1031], ["O", "2i", 0.1133, 0.1249, 0.2794], ["O", "2i", 0.2095, 0.591, 0.9636], ["O", "2i", 0.2729, 0.5383, 0.1532], ["O", "2i", 0.3809, 0.1853, 0.4101], ["O", "2i", 0.4065, 0.8064, 0.0408], ["N", "2i", 0.285, 0.7967, 0.5854], ["H", "2i", 0.0316, 0.2705, 0.4949], ["H", "2i", 0.0411, 0.3851, 0.6873], ["H", "2i", 0.1276, -0.0166, 0.2709], ["H", "2i", 0.1429, 0.8184, 0.6333], ["H", "2i", 0.216, 0.1419, 0.3281], ["H", "2i", 0.2172, 0.9402, 0.7823], ["H", "2i", 0.4263, 0.7573, 0.8102], ["H", "2i", 0.3862, 0.2828, 0.5787], ["H", "2i", 0.3996, 0.3957, 0.7728], ["H", "2i", 0.4637, 1.0012, 0.7779], ["S", "2i", 0.2306, 0.7097, 0.0567]], "relaxed_in": "r²SCAN+rVV10", "starting_structure": "a measured one from the Crystallography Open Database"}, "values": {"mean_charges_e": {"K": 0.9, "C": 0.28, "O": -1.33, "N": -1.36, "H": 0.23, "S": 3.96}, "charges_of_unlike_sites_e": {"C1": -0.01, "C2": -0.02, "C3": 0.43, "C4": 0.4, "C5": -0.06, "C6": 1.5, "C7": -0.02, "C8": 0.0, "O1": -1.42, "O2": -1.24, "O3": -1.41, "O4": -1.25, "O5": -1.25, "O6": -1.41, "H1": 0.09, "H2": 0.07, "H3": 0.58, "H4": 0.5, "H5": 0.64, "H6": 0.07, "H7": 0.08, "H8": 0.11, "H9": 0.09, "H10": 0.05}, "mean_basin_volumes_Å3": {"K": 19.3, "C": 9.6, "O": 16.8, "N": 14.5, "H": 5.1, "S": 3.9}}, "ground_state": {"method": "r²SCAN+rVV10", "program": "our DFT code", "energy_above_hull_meV_per_atom": 157, "magnetic_order": "none"}, "run_times": {"this_property": ["Our DFT code, r²SCAN+rVV10 single point with Bader charges (54 atoms, 90 k-points): 36 s on 16 vCPUs (AMD EPYC)."]}}